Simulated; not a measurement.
{"series": "GaN with n Zn on cation sites and n Si on cation sites, in a cell of 48 formula units, stress-free", "what_changes": "the number n", "about": "These values are gathered from the members' own records, and the series may have further members that aren't given here. A pair of members is compared in the methods that have both. The methods disagree on it if two put it in opposite orders, each by more than any stated margin, and it's otherwise too close to tell if one is within that margin. Signs are counted likewise. A percentage is null where the mean size is within the margin. Agreement between methods doesn't show that they're right.", "quantities": [{"quantity": "the rock salt phase's energy over the wurtzite phase's, in meV per formula unit", "methods_and_checks": ["DFT, from structures that the learned potential PET-MAD proposed. Each semilocal functional has its own relaxations, and any other method is a single point on those of r²SCAN+rVV10. Rock salt's cations are always quasi-random. The nearest checks against measurements follow, for r²SCAN+rVV10. The dopant's share past which rock salt is lower than wurtzite, against where it first appears in films: 33% off on 4 values (mark 25%). This missed our marks. It's 49% against 35 to 40% in AlScN, 37% against 58% in ZnMgO, and 19% against 30% in AlCrN."], "members": [{"member": "n = 0 (Ga48N48)", "r²SCAN+rVV10": 891.3, "r²SCAN": 947.1, "PBEsol": 860.5, "LDA": 880.6, "HSE06": 955.1, "RPA@r²SCAN": 882.7}, {"member": "n = 2 (Ga44Zn2Si2N48)", "r²SCAN+rVV10": 881.9, "r²SCAN": 936.3, "PBEsol": 843.5, "LDA": 863.2, "HSE06": 940.1}, {"member": "n = 4 (Ga40Zn4Si4N48)", "r²SCAN+rVV10": 842.2, "r²SCAN": 895.8, "PBEsol": 798.7, "LDA": 817.1, "HSE06": 894.7}, {"member": "n = 6 (Ga36Zn6Si6N48)", "r²SCAN+rVV10": 828.2, "r²SCAN": 879.8, "PBEsol": 777.8, "LDA": 795.8, "HSE06": 874.8}, {"member": "n = 8 (Ga32Zn8Si8N48)", "r²SCAN+rVV10": 822.9, "r²SCAN": 872.7, "PBEsol": 766.2, "LDA": 784.3, "HSE06": 863.8}, {"member": "n = 12 (Ga24Zn12Si12N48)", "r²SCAN+rVV10": 802.3, "r²SCAN": 848.1, "PBEsol": 735.1, "LDA": 752.8, "HSE06": 831.5}], "agreement": {"margin": 2.0, "all methods": {"on_each_member's_sign": {"agree": 6, "disagree": 0}, "on_each_pair's_order": {"agree": 15, "disagree": 0}}, "r²SCAN against r²SCAN+rVV10": {"on_each_member's_sign": {"agree": 6, "disagree": 0}, "on_each_pair's_order": {"agree": 15, "disagree": 0}, "mean_difference": 51.8, "mean_absolute_difference_as_percent_of_the_mean_size": 6.1, "mean_absolute_difference_in_changes_between_members_as_percent_of_their_mean_size": 10.3}, "PBEsol against r²SCAN+rVV10": {"on_each_member's_sign": {"agree": 6, "disagree": 0}, "on_each_pair's_order": {"agree": 15, "disagree": 0}, "mean_difference": -47.8, "mean_absolute_difference_as_percent_of_the_mean_size": 5.7, "mean_absolute_difference_in_changes_between_members_as_percent_of_their_mean_size": 38.3}, "LDA against r²SCAN+rVV10": {"on_each_member's_sign": {"agree": 6, "disagree": 0}, "on_each_pair's_order": {"agree": 15, "disagree": 0}, "mean_difference": -29.2, "mean_absolute_difference_as_percent_of_the_mean_size": 3.5, "mean_absolute_difference_in_changes_between_members_as_percent_of_their_mean_size": 41.0}, "HSE06 against r²SCAN+rVV10": {"on_each_member's_sign": {"agree": 6, "disagree": 0}, "on_each_pair's_order": {"agree": 15, "disagree": 0}, "mean_difference": 48.5, "mean_absolute_difference_as_percent_of_the_mean_size": 5.7, "mean_absolute_difference_in_changes_between_members_as_percent_of_their_mean_size": 36.3}}}, {"quantity": "the wurtzite phase's gap, in eV", "methods_and_checks": ["DFT, from structures that the learned potential PET-MAD proposed. Each semilocal functional has its own relaxations, and any other method is a single point on those of r²SCAN+rVV10. The gap counts a defect's level. The nearest checks against measurements follow. The HSE06 gap, against AlScN, AlBN, AlYN and ZnMgO films: 12% off on 13 values (mark 10%); the changes are 39% off; 7 of 8 go the right way. This missed our marks."], "members": [{"member": "n = 0 (Ga48N48)", "r²SCAN+rVV10": 2.37, "r²SCAN": 2.36, "PBEsol": 1.89, "LDA": 2.13, "HSE06": 3.26, "G₀W₀@r²SCAN": 3.6}, {"member": "n = 2 (Ga44Zn2Si2N48)", "r²SCAN+rVV10": 2.22, "r²SCAN": 2.22, "PBEsol": 1.75, "LDA": 1.98, "HSE06": 3.15}, {"member": "n = 4 (Ga40Zn4Si4N48)", "r²SCAN+rVV10": 1.99, "r²SCAN": 2.0, "PBEsol": 1.53, "LDA": 1.75, "HSE06": 2.92}, {"member": "n = 6 (Ga36Zn6Si6N48)", "r²SCAN+rVV10": 1.69, "r²SCAN": 1.7, "PBEsol": 1.25, "LDA": 1.46, "HSE06": 2.64}, {"member": "n = 8 (Ga32Zn8Si8N48)", "r²SCAN+rVV10": 1.73, "r²SCAN": 1.74, "PBEsol": 1.29, "LDA": 1.5, "HSE06": 2.69}, {"member": "n = 12 (Ga24Zn12Si12N48)", "r²SCAN+rVV10": 1.75, "r²SCAN": 1.75, "PBEsol": 1.31, "LDA": 1.52, "HSE06": 2.73}], "agreement": {"margin": 0.03, "all methods": {"on_each_member's_sign": {"agree": 6, "disagree": 0}, "on_each_pair's_order": {"agree": 14, "disagree": 0, "too_close_to_tell": 1}}, "r²SCAN against r²SCAN+rVV10": {"on_each_member's_sign": {"agree": 6, "disagree": 0}, "on_each_pair's_order": {"agree": 14, "disagree": 0, "too_close_to_tell": 1}, "mean_difference": 0.00333, "mean_absolute_difference_as_percent_of_the_mean_size": 0.3, "mean_absolute_difference_in_changes_between_members_as_percent_of_their_mean_size": 2.7}, "PBEsol against r²SCAN+rVV10": {"on_each_member's_sign": {"agree": 6, "disagree": 0}, "on_each_pair's_order": {"agree": 14, "disagree": 0, "too_close_to_tell": 1}, "mean_difference": -0.455, "mean_absolute_difference_as_percent_of_the_mean_size": 23.2, "mean_absolute_difference_in_changes_between_members_as_percent_of_their_mean_size": 6.1}, "LDA against r²SCAN+rVV10": {"on_each_member's_sign": {"agree": 6, "disagree": 0}, "on_each_pair's_order": {"agree": 14, "disagree": 0, "too_close_to_tell": 1}, "mean_difference": -0.235, "mean_absolute_difference_as_percent_of_the_mean_size": 12.0, "mean_absolute_difference_in_changes_between_members_as_percent_of_their_mean_size": 1.8}, "HSE06 against r²SCAN+rVV10": {"on_each_member's_sign": {"agree": 6, "disagree": 0}, "on_each_pair's_order": {"agree": 14, "disagree": 0, "too_close_to_tell": 1}, "mean_difference": 0.94, "mean_absolute_difference_as_percent_of_the_mean_size": 48.0, "mean_absolute_difference_in_changes_between_members_as_percent_of_their_mean_size": 11.0}}}, {"quantity": "the barrier to uniform reversal by the layered hexagonal structure, in meV per formula unit", "methods_and_checks": ["DFT, from structures that the learned potential PET-MAD proposed. Each semilocal functional has its own relaxations, and any other method is a single point on those of r²SCAN+rVV10. A barrier is its top over the starting state, so it leaves out the larger climb from any lower structure on the way. Barriers have no measured values. The nearest checks against measurements follow, for r²SCAN+rVV10. The steepest slope of a uniform reversal's energy against its polarisation, in stress-free cells, against alloy films' coercive fields: 4.0 times as large on 9 values (mark 50%). This missed our marks. In clamped AlScN it's 6 times. Films switch by nuclei and moving walls. That slope's relative changes, against those of coercive fields: the changes are 39% off; 12 of 14 go the right way. This met our marks."], "members": [{"member": "n = 0 (Ga48N48)", "r²SCAN+rVV10": 490.2, "r²SCAN": 495.4, "PBEsol": 468.1, "LDA": 487.0, "HSE06": 489.7, "RPA@r²SCAN": 488.3}, {"member": "n = 2 (Ga44Zn2Si2N48)", "r²SCAN+rVV10": 486.5, "r²SCAN": 492.1, "PBEsol": 460.6, "LDA": 478.7, "HSE06": 486.6}, {"member": "n = 4 (Ga40Zn4Si4N48)", "r²SCAN+rVV10": 461.7, "r²SCAN": 468.3, "PBEsol": 433.4, "LDA": 449.9, "HSE06": 462.9}, {"member": "n = 6 (Ga36Zn6Si6N48)", "r²SCAN+rVV10": 464.6, "r²SCAN": 471.0, "PBEsol": 433.0, "LDA": 449.3, "HSE06": 465.3}, {"member": "n = 8 (Ga32Zn8Si8N48)", "r²SCAN+rVV10": 483.8, "r²SCAN": 489.8, "PBEsol": 450.0, "LDA": 466.2, "HSE06": 484.3}, {"member": "n = 12 (Ga24Zn12Si12N48)", "r²SCAN+rVV10": 495.5, "r²SCAN": 500.9, "PBEsol": 458.0, "LDA": 473.2, "HSE06": 496.1}], "agreement": {"margin": 2.0, "all methods": {"on_each_member's_sign": {"agree": 6, "disagree": 0}, "on_each_pair's_order": {"agree": 12, "disagree": 2, "too_close_to_tell": 1}}, "r²SCAN against r²SCAN+rVV10": {"on_each_member's_sign": {"agree": 6, "disagree": 0}, "on_each_pair's_order": {"agree": 15, "disagree": 0}, "mean_difference": 5.87, "mean_absolute_difference_as_percent_of_the_mean_size": 1.2, "mean_absolute_difference_in_changes_between_members_as_percent_of_their_mean_size": 4.2}, "PBEsol against r²SCAN+rVV10": {"on_each_member's_sign": {"agree": 6, "disagree": 0}, "on_each_pair's_order": {"agree": 12, "disagree": 2, "too_close_to_tell": 1}, "mean_difference": -29.9, "mean_absolute_difference_as_percent_of_the_mean_size": 6.2, "mean_absolute_difference_in_changes_between_members_as_percent_of_their_mean_size": 41.9}, "LDA against r²SCAN+rVV10": {"on_each_member's_sign": {"agree": 6, "disagree": 0}, "on_each_pair's_order": {"agree": 12, "disagree": 2, "too_close_to_tell": 1}, "mean_difference": -13.0, "mean_absolute_difference_as_percent_of_the_mean_size": 2.7, "mean_absolute_difference_in_changes_between_members_as_percent_of_their_mean_size": 51.7}, "HSE06 against r²SCAN+rVV10": {"on_each_member's_sign": {"agree": 6, "disagree": 0}, "on_each_pair's_order": {"agree": 15, "disagree": 0}, "mean_difference": 0.433, "mean_absolute_difference_as_percent_of_the_mean_size": 0.1, "mean_absolute_difference_in_changes_between_members_as_percent_of_their_mean_size": 4.2}}}, {"quantity": "the barrier on the lowest free path found, in meV per formula unit", "methods_and_checks": ["DFT, from structures that the learned potential PET-MAD proposed. Each semilocal functional has its own relaxations, and any other method is a single point on those of r²SCAN+rVV10. A barrier is its top over the starting state, so it leaves out the larger climb from any lower structure on the way. On a free path the rows of atoms needn't reverse in step, so its barrier depends on the cell's size. The main method is r²SCAN+rVV10. The other methods have only the saddle that is highest in the main one. Barriers have no measured values. The nearest checks against measurements follow, for r²SCAN+rVV10. The steepest slope of a uniform reversal's energy against its polarisation, in stress-free cells, against alloy films' coercive fields: 4.0 times as large on 9 values (mark 50%). This missed our marks. In clamped AlScN it's 6 times. Films switch by nuclei and moving walls. That slope's relative changes, against those of coercive fields: the changes are 39% off; 12 of 14 go the right way. This met our marks."], "members": [{"member": "n = 0 (Ga48N48)", "r²SCAN+rVV10": 126.2, "r²SCAN": 120.0, "PBEsol": 118.5, "LDA": 126.6, "HSE06": 116.4}, {"member": "n = 2 (Ga44Zn2Si2N48)", "r²SCAN+rVV10": 120.9, "r²SCAN": 114.7, "PBEsol": 113.4, "LDA": 121.2, "HSE06": 111.2}, {"member": "n = 4 (Ga40Zn4Si4N48)", "r²SCAN+rVV10": 108.4, "r²SCAN": 102.2, "PBEsol": 102.0, "LDA": 109.5, "HSE06": 98.3}, {"member": "n = 6 (Ga36Zn6Si6N48)", "r²SCAN+rVV10": 103.4, "r²SCAN": 97.3, "PBEsol": 97.3, "LDA": 104.7, "HSE06": 93.5}, {"member": "n = 8 (Ga32Zn8Si8N48)", "r²SCAN+rVV10": 114.1, "r²SCAN": 108.5, "PBEsol": 106.8, "LDA": 113.7, "HSE06": 105.6}, {"member": "n = 12 (Ga24Zn12Si12N48)", "r²SCAN+rVV10": 111.8, "r²SCAN": 106.4, "PBEsol": 104.4, "LDA": 110.8, "HSE06": 103.9}], "agreement": {"margin": 2.0, "all methods": {"on_each_member's_sign": {"agree": 6, "disagree": 0}, "on_each_pair's_order": {"agree": 13, "disagree": 0, "too_close_to_tell": 2}}, "r²SCAN against r²SCAN+rVV10": {"on_each_member's_sign": {"agree": 6, "disagree": 0}, "on_each_pair's_order": {"agree": 15, "disagree": 0}, "mean_difference": -5.95, "mean_absolute_difference_as_percent_of_the_mean_size": 5.2, "mean_absolute_difference_in_changes_between_members_as_percent_of_their_mean_size": 3.8}, "PBEsol against r²SCAN+rVV10": {"on_each_member's_sign": {"agree": 6, "disagree": 0}, "on_each_pair's_order": {"agree": 15, "disagree": 0}, "mean_difference": -7.07, "mean_absolute_difference_as_percent_of_the_mean_size": 6.2, "mean_absolute_difference_in_changes_between_members_as_percent_of_their_mean_size": 7.4}, "LDA against r²SCAN+rVV10": {"on_each_member's_sign": {"agree": 6, "disagree": 0}, "on_each_pair's_order": {"agree": 14, "disagree": 0, "too_close_to_tell": 1}, "mean_difference": 0.283, "mean_absolute_difference_as_percent_of_the_mean_size": 0.7, "mean_absolute_difference_in_changes_between_members_as_percent_of_their_mean_size": 10.5}, "HSE06 against r²SCAN+rVV10": {"on_each_member's_sign": {"agree": 6, "disagree": 0}, "on_each_pair's_order": {"agree": 14, "disagree": 0, "too_close_to_tell": 1}, "mean_difference": -9.32, "mean_absolute_difference_as_percent_of_the_mean_size": 8.2, "mean_absolute_difference_in_changes_between_members_as_percent_of_their_mean_size": 9.9}}}, {"quantity": "the polarisation that reverses by the layered hexagonal structure, in μC/cm²", "methods_and_checks": ["DFT, from structures that the learned potential PET-MAD proposed. Each semilocal functional has its own relaxations, and any other method is a single point on those of r²SCAN+rVV10. The nearest checks against measurements follow, for r²SCAN+rVV10. The polarisation, against the remanent one of AlScN, AlBN, AlYN, AlGdN, GaScN and ZnMgO films: 7% off on 15 values (mark 10%); the changes are 37% off; 6 of 6 go the right way. This met our marks."], "members": [{"member": "n = 0 (Ga48N48)", "r²SCAN+rVV10": 134.2, "r²SCAN": 133.5, "PBEsol": 133.7, "LDA": 136.6}, {"member": "n = 2 (Ga44Zn2Si2N48)", "r²SCAN+rVV10": 135.0, "r²SCAN": 134.3, "PBEsol": 134.6, "LDA": 137.4}, {"member": "n = 4 (Ga40Zn4Si4N48)", "r²SCAN+rVV10": 135.7, "r²SCAN": 135.0, "PBEsol": 135.3, "LDA": 138.1}, {"member": "n = 6 (Ga36Zn6Si6N48)", "r²SCAN+rVV10": 136.4, "r²SCAN": 135.7, "PBEsol": 136.1, "LDA": 138.9}, {"member": "n = 8 (Ga32Zn8Si8N48)", "r²SCAN+rVV10": 137.2, "r²SCAN": 136.5, "PBEsol": 136.9, "LDA": 139.7}, {"member": "n = 12 (Ga24Zn12Si12N48)", "r²SCAN+rVV10": 138.7, "r²SCAN": 138.0, "PBEsol": 138.4, "LDA": 141.3}], "agreement": {"margin": 0.3, "all methods": {"on_each_member's_sign": {"agree": 6, "disagree": 0}, "on_each_pair's_order": {"agree": 15, "disagree": 0}}, "r²SCAN against r²SCAN+rVV10": {"on_each_member's_sign": {"agree": 6, "disagree": 0}, "on_each_pair's_order": {"agree": 15, "disagree": 0}, "mean_difference": -0.7, "mean_absolute_difference_as_percent_of_the_mean_size": 0.5, "mean_absolute_difference_in_changes_between_members_as_percent_of_their_mean_size": 0.0}, "PBEsol against r²SCAN+rVV10": {"on_each_member's_sign": {"agree": 6, "disagree": 0}, "on_each_pair's_order": {"agree": 15, "disagree": 0}, "mean_difference": -0.367, "mean_absolute_difference_as_percent_of_the_mean_size": 0.3, "mean_absolute_difference_in_changes_between_members_as_percent_of_their_mean_size": 4.7}, "LDA against r²SCAN+rVV10": {"on_each_member's_sign": {"agree": 6, "disagree": 0}, "on_each_pair's_order": {"agree": 15, "disagree": 0}, "mean_difference": 2.47, "mean_absolute_difference_as_percent_of_the_mean_size": 1.8, "mean_absolute_difference_in_changes_between_members_as_percent_of_their_mean_size": 4.7}}}]}